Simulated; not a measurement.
{"material": "amorphous Pr₀.₇Al₀.₃O₁.₅ on Ge₇Sn", "family": "amorphous insulators on silicon, germanium and other cubic channels", "design": {"channel": "Ge7Sn", "host": "Pr", "guest": "Al", "share": 0.3, "nitrogen": 0}, "what": "one periodic stack of amorphous Pr₀.₇Al₀.₃O₁.₅ and Ge₇Sn(001), with two interfaces", "formula": "Al15Pr35Sn12Ge76O91", "method": "A stack is periodic, with two abrupt interfaces on Ge₇Sn(001), and has no native oxide, interlayer, hydrogen or fixed charge. The insulator has just enough extra anions to take the electrons of the faces' cut bonds. The channel is an unstrained, ordered cell of eight atoms, and not a random alloy. The insulator was melted and quenched between the faces by the learned potential PET-MAD, with every mass set to 25 u, under restraints that keep the channel whole, its back bonds free of anions, the anions apart and the film unpolarised. Then r²SCAN relaxed it for up to about eight steps at one k-point, with the channel's inner planes held, and lined up the two sides by the potentials at their atoms. The insulator's edges are medians over 6 cells of the glass alone, which PET-MAD quenched and r²SCAN relaxed. They are from PBE0 with 1/ε∞ of exact exchange, in one snapshot of PET-MAD's zero-point and 300 K vibrations. The channel's edges are HSE06's at r²SCAN's lattice, with the valence edge raised as spin–orbit coupling raises r²SCAN's. The code is our DFT code, but for the channel's lattice and spin–orbit shift and the glass's ε∞, which are VASP's.", "check_against_measurements": {"summary": "This method failed its check, against internal photoemission from one group on 12 channels and photoemission from seven groups on silicon. Between channels, a change in the insulator's conduction edge over the channel's valence edge was 0.68 eV off (root mean square), where 0.5 was allowed and predicting no change gives 0.70. A change of insulator was 0.69 eV off for electrons, against 0.64, and 0.87 for holes, against 0.92. Without silica, both were about twice as far off as predicting no change. Against internal photoemission, the conduction edges of insulators other than silica lay 0.5 eV too low on silicon, on average, and 0.5 eV too high on germanium. Barriers for holes were 0.7 eV too high on average, and Al₂O₃'s and HfO₂'s on silicon 0.9 to 2.3 eV too high. Nine of the alloy channels weren't compared, SiGe among them. The channel's gap, which the barrier for electrons subtracts, is unchecked, as are the density, the permittivity and the bonds.", "properties": {}}, "known_limit": "Where our DFT code holds a lanthanide's 4f shell in the core, it uses pslibrary's PAW files with an added f projector. That projector was set by agreement with VASP, so a repeat in VASP isn't wholly independent.", "caveats": ["The potential feels no long-range field, and it sets where the ions near the interface end up, and so the interface's dipole. Melting eight pairs again in r²SCAN moved their mean barriers by up to 0.7 eV, and the standard errors leave that out.", "A stack has a gap if r²SCAN gives it over 0.3 eV at its one k-point. The others are averaged in, and the mean is unsound if they are the majority.", "The learned potential treated Pr as La. DFT has Pr with its 4f shell in the core, so the edges leave out any 4f levels.", "By our own rule, a cell is partly crystallised if its cations' strongest Bragg peak is over half a perfect crystal's. Glassy ones have 0.15 to 0.4 of it, and some lie between.", "The hybrid's gaps of these glasses can miss those of real films by about 2 eV either way. Silica's is 9.9 eV against a measured 8.9 (Afanas'ev and Stesmans, 2000)."], "caution": "Some of these results are doubtful; see the notes after them.", "this_stack": {"electron_barrier_ev": 3.444, "hole_barrier_ev": 1.884, "r2scan_gap_at_one_k_point_ev": 0.395}, "mean_of_all_stacks": {"electron_barrier_ev": 3.337, "hole_barrier_ev": 1.992, "percent_with_a_gap": 80.0}, "partly_crystallised": false, "strongest_bragg_peak_of_the_cations": 0.181, "mean_atom_of_the_channel_faces": {"bonds_to_insulator_anions": 1.938, "bonds_to_insulator_cations": 0.062, "bonds_along_the_face": 0.0, "share_with_under_four_bonds": 0.062}, "largest_force_left_ev_angstrom": 0.111, "quench_ps": 13.8, "structure_from_learned_potential": {"lattice_angstrom": [[11.592, 0.0, 0.0], [0.0, 11.592, 0.0], [0.0, 0.0, 33.163]], "sites_fractional": [["Ge", 0.9972, 0.9782, 0.4368], ["Ge", 0.2704, 0.2863, 0.4324], ["Ge", 0.9766, 0.451, 0.445], ["Ge", 0.242, 0.7563, 0.4501], ["Ge", 0.4598, 0.9701, 0.4482], ["Ge", 0.7593, 0.2629, 0.4369], ["Ge", 0.481, 0.4918, 0.4337], ["Ge", 0.7799, 0.7755, 0.4428], ["Ge", 0.1187, 0.3775, 0.3919], ["Sn", 0.3777, 0.119, 0.3952], ["Ge", 0.1354, 0.8651, 0.3953], ["Sn", 0.3584, 0.6426, 0.3943], ["Ge", 0.6229, 0.3761, 0.3942], ["Sn", 0.8787, 0.1232, 0.3929], ["Ge", 0.6226, 0.8786, 0.4018], ["Sn", 0.8816, 0.6168, 0.3989], ["Ge", 0.0049, 0.2525, 0.3482], ["Ge", 0.2441, 0.9953, 0.3497], ["Ge", 0.0056, 0.7499, 0.3512], ["Ge", 0.2438, 0.4997, 0.3491], ["Ge", 0.5061, 0.2516, 0.3499], ["Ge", 0.741, 0.994, 0.3515], ["Ge", 0.5076, 0.7578, 0.3519], ["Ge", 0.7463, 0.4977, 0.3509], ["Ge", 0.125, 0.125, 0.3073], ["Ge", 0.375, 0.375, 0.3073], ["Ge", 0.125, 0.625, 0.3073], ["Ge", 0.375, 0.875, 0.3073], ["Ge", 0.625, 0.125, 0.3073], ["Ge", 0.875, 0.375, 0.3073], ["Ge", 0.625, 0.625, 0.3073], ["Ge", 0.875, 0.875, 0.3073], ["Ge", 0.0041, 0.9959, 0.2651], ["Ge", 0.2459, 0.2541, 0.2651], ["Ge", 0.0041, 0.4959, 0.2651], ["Ge", 0.2459, 0.7541, 0.2651], ["Ge", 0.5041, 0.9959, 0.2651], ["Ge", 0.7459, 0.2541, 0.2651], ["Ge", 0.5041, 0.4959, 0.2651], ["Ge", 0.7459, 0.7541, 0.2651], ["Ge", 0.125, 0.375, 0.2199], ["Sn", 0.375, 0.125, 0.2199], ["Ge", 0.125, 0.875, 0.2199], ["Sn", 0.375, 0.625, 0.2199], ["Ge", 0.625, 0.375, 0.2199], ["Sn", 0.875, 0.125, 0.2199], ["Ge", 0.625, 0.875, 0.2199], ["Sn", 0.875, 0.625, 0.2199], ["Ge", 0.0041, 0.2541, 0.1748], ["Ge", 0.2459, 0.9959, 0.1748], ["Ge", 0.0041, 0.7541, 0.1748], ["Ge", 0.2459, 0.4959, 0.1748], ["Ge", 0.5041, 0.2541, 0.1748], ["Ge", 0.7459, 0.9959, 0.1748], ["Ge", 0.5041, 0.7541, 0.1748], ["Ge", 0.7459, 0.4959, 0.1748], ["Ge", 0.125, 0.125, 0.1325], ["Ge", 0.375, 0.375, 0.1325], ["Ge", 0.125, 0.625, 0.1325], ["Ge", 0.375, 0.875, 0.1325], ["Ge", 0.625, 0.125, 0.1325], ["Ge", 0.875, 0.375, 0.1325], ["Ge", 0.625, 0.625, 0.1325], ["Ge", 0.875, 0.875, 0.1325], ["Ge", 0.9932, 0.0095, 0.0892], ["Ge", 0.2513, 0.2483, 0.0885], ["Ge", 0.0147, 0.4873, 0.0887], ["Ge", 0.2405, 0.7621, 0.0876], ["Ge", 0.5045, 0.9939, 0.0875], ["Ge", 0.7462, 0.2537, 0.0873], ["Ge", 0.4989, 0.5012, 0.0907], ["Ge", 0.7509, 0.7483, 0.09], ["Ge", 0.146, 0.3765, 0.0407], ["Sn", 0.3661, 0.1118, 0.0397], ["Ge", 0.1137, 0.893, 0.0448], ["Sn", 0.3744, 0.6311, 0.0429], ["Ge", 0.6155, 0.3765, 0.0468], ["Sn", 0.8683, 0.1273, 0.0357], ["Ge", 0.6337, 0.8719, 0.0445], ["Sn", 0.8752, 0.6085, 0.0459], ["Ge", 0.0252, 0.2554, 0.9955], ["Ge", 0.209, 0.0167, 0.9896], ["Ge", 0.9822, 0.768, 0.0073], ["Ge", 0.2962, 0.4745, 0.9921], ["Ge", 0.4921, 0.2607, 0.001], ["Ge", 0.7648, 0.9584, 0.9923], ["Ge", 0.5305, 0.7389, 0.9983], ["Ge", 0.7199, 0.5082, 0.0004], ["O", 0.8931, 0.6853, 0.8984], ["O", 0.0443, 0.1501, 0.8837], ["Pr", 0.5193, 0.7845, 0.7167], ["O", 0.8897, 0.7976, 0.78], ["Al", 0.0181, 0.6619, 0.5848], ["O", 0.3929, 0.9589, 0.6891], ["O", 0.0604, 0.4845, 0.8655], ["Al", 0.3454, 0.2751, 0.6028], ["O", 0.2727, 0.2024, 0.6998], ["O", 0.4678, 0.2377, 0.6304], ["O", 0.8913, 0.8784, 0.4592], ["O", 0.2459, 0.9484, 0.9446], ["Al", 0.6707, 0.8604, 0.5829], ["O", 0.1117, 0.2886, 0.5547], ["O", 0.1471, 0.4153, 0.7203], ["Al", 0.1347, 0.4706, 0.6213], ["Al", 0.8078, 0.0599, 0.6059], ["O", 0.2081, 0.2599, 0.4792], ["Pr", 0.3482, 0.8603, 0.8072], ["O", 0.1091, 0.5408, 0.574], ["Pr", 0.4, 0.572, 0.6367], ["Pr", 0.6471, 0.248, 0.8224], ["Pr", 0.7217, 0.6208, 0.637], ["O", 0.3702, 0.3599, 0.5597], ["O", 0.5596, 0.2008, 0.9584], ["Pr", 0.0126, 0.8002, 0.6676], ["Pr", 0.7006, 0.9222, 0.8084], ["O", 0.7413, 0.7213, 0.4893], ["Pr", 0.6956, 0.7296, 0.9121], ["Pr", 0.2232, 0.6205, 0.7265], ["O", 0.8582, 0.9888, 0.65], ["Al", 0.2871, 0.861, 0.6681], ["Pr", 0.0653, 0.4014, 0.7923], ["O", 0.6595, 0.0933, 0.611], ["O", 0.1813, 0.5788, 0.6538], ["O", 0.0063, 0.3906, 0.6241], ["O", 0.6303, 0.6268, 0.9799], ["O", 0.1425, 0.584, 0.7902], ["O", 0.48, 0.2339, 0.7853], ["Pr", 0.2046, 0.1141, 0.5275], ["Pr", 0.1327, 0.9726, 0.8747], ["Pr", 0.5577, 0.4729, 0.5437], ["O", 0.8123, 0.7874, 0.696], ["Al", 0.2649, 0.3508, 0.6934], ["Pr", 0.1773, 0.047, 0.7248], ["Al", 0.7451, 0.9078, 0.6728], ["O", 0.7559, 0.4383, 0.9559], ["O", 0.2268, 0.3408, 0.8175], ["O", 0.3825, 0.4476, 0.698], ["O", 0.8965, 0.9881, 0.8305], ["Al", 0.7904, 0.6554, 0.5339], ["O", 0.3578, 0.6823, 0.8651], ["Pr", 0.0662, 0.185, 0.627], ["Pr", 0.0202, 0.6781, 0.8313], ["O", 0.9687, 0.9263, 0.9128], ["Al", 0.9743, 0.9279, 0.7896], ["O", 0.9792, 0.0156, 0.7465], ["O", 0.0671, 0.0312, 0.5777], ["O", 0.04, 0.4719, 0.4918], ["O", 0.4551, 0.44, 0.8634], ["O", 0.2428, 0.3585, 0.6339], ["O", 0.7649, 0.2937, 0.8801], ["O", 0.6984, 0.1102, 0.7776], ["O", 0.0785, 0.7992, 0.5959], ["Pr", 0.5864, 0.4369, 0.7195], ["Pr", 0.9771, 0.899, 0.5347], ["O", 0.3978, 0.6205, 0.5644], ["O", 0.35, 0.9843, 0.864], ["O", 0.3206, 0.8703, 0.6131], ["O", 0.4122, 0.6934, 0.7672], ["O", 0.1833, 0.8251, 0.7083], ["Pr", 0.5271, 0.5977, 0.8321], ["O", 0.9344, 0.7004, 0.5421], ["Pr", 0.3869, 0.8048, 0.543], ["O", 0.7116, 0.9785, 0.9431], ["O", 0.8823, 0.5195, 0.8194], ["O", 0.3039, 0.0446, 0.7772], ["Pr", 0.503, 0.0991, 0.7367], ["O", 0.4622, 0.0425, 0.4945], ["Al", 0.9962, 0.779, 0.9199], ["O", 0.7812, 0.5086, 0.5454], ["O", 0.8657, 0.3517, 0.4624], ["O", 0.5179, 0.9183, 0.7752], ["Pr", 0.8211, 0.1492, 0.7234], ["Pr", 0.2561, 0.4629, 0.8762], ["Al", 0.1172, 0.2298, 0.9199], ["O", 0.2195, 0.9095, 0.5427], ["O", 0.1582, 0.9662, 0.6502], ["O", 0.5415, 0.9228, 0.5658], ["O", 0.6614, 0.9837, 0.7061], ["O", 0.3643, 0.3985, 0.4521], ["O", 0.3645, 0.7284, 0.6772], ["Pr", 0.5199, 0.0401, 0.9086], ["Pr", 0.6591, 0.2956, 0.6282], ["O", 0.5775, 0.4872, 0.6125], ["Pr", 0.9454, 0.4399, 0.691], ["O", 0.6648, 0.5516, 0.8861], ["O", 0.8571, 0.8335, 0.9824], ["O", 0.1091, 0.8796, 0.8094], ["O", 0.2478, 0.2753, 0.9022], ["Al", 0.8643, 0.7052, 0.738], ["O", 0.5075, 0.2057, 0.8745], ["O", 0.697, 0.1771, 0.4732], ["O", 0.1215, 0.7665, 0.8878], ["O", 0.7572, 0.4424, 0.6684], ["O", 0.619, 0.7783, 0.8517], ["O", 0.6936, 0.7168, 0.569], ["O", 0.9933, 0.6481, 0.7175], ["O", 0.9293, 0.6431, 0.6273], ["O", 0.6459, 0.4426, 0.7907], ["O", 0.873, 0.1923, 0.5932], ["O", 0.4153, 0.3808, 0.976], ["Pr", 0.577, 0.3736, 0.9132], ["O", 0.4978, 0.7947, 0.9496], ["O", 0.1245, 0.1442, 0.9698], ["O", 0.6347, 0.2474, 0.7021], ["O", 0.5398, 0.5393, 0.478], ["O", 0.6692, 0.0404, 0.8626], ["O", 0.269, 0.5436, 0.9459], ["O", 0.5705, 0.6144, 0.6836], ["O", 0.7897, 0.9535, 0.5661], ["Al", 0.1768, 0.9231, 0.5967], ["Pr", 0.2967, 0.7422, 0.9254], ["Pr", 0.8482, 0.0813, 0.8922], ["O", 0.6579, 0.8426, 0.6357], ["O", 0.8637, 0.3629, 0.7553], ["Pr", 0.927, 0.3705, 0.5531], ["Al", 0.7909, 0.4803, 0.7805], ["Pr", 0.3407, 0.1902, 0.8317], ["O", 0.013, 0.3185, 0.9461], ["Pr", 0.8748, 0.4602, 0.8937], ["O", 0.7678, 0.5928, 0.7457], ["O", 0.3698, 0.849, 0.4638], ["O", 0.6342, 0.2897, 0.5555], ["O", 0.0632, 0.7303, 0.9646], ["Pr", 0.2254, 0.438, 0.5218], ["O", 0.0558, 0.0231, 0.483], ["Pr", 0.6251, 0.1124, 0.532], ["O", 0.9718, 0.2269, 0.6859], ["O", 0.2967, 0.1333, 0.5915], ["Pr", 0.4627, 0.0332, 0.6258]]}, "structure_after_r2scan": {"lattice_angstrom": [[11.592, 0.0, 0.0], [0.0, 11.592, 0.0], [0.0, 0.0, 33.163]], "sites_fractional": [["Ge", 0.9924, 0.9721, 0.4408], ["Ge", 0.267, 0.2836, 0.4361], ["Ge", 0.9905, 0.4655, 0.4414], ["Ge", 0.2517, 0.7619, 0.4548], ["Ge", 0.471, 0.9692, 0.4472], ["Ge", 0.777, 0.267, 0.4435], ["Ge", 0.4784, 0.4878, 0.4383], ["Ge", 0.776, 0.7704, 0.4451], ["Ge", 0.1236, 0.3747, 0.3912], ["Sn", 0.3753, 0.1188, 0.3969], ["Ge", 0.1362, 0.8631, 0.3962], ["Sn", 0.36, 0.6404, 0.3955], ["Ge", 0.6259, 0.3723, 0.3973], ["Sn", 0.8798, 0.1215, 0.3945], ["Ge", 0.6245, 0.8729, 0.4011], ["Sn", 0.8798, 0.6211, 0.3978], ["Ge", 0.0051, 0.2514, 0.3486], ["Ge", 0.2425, 0.9953, 0.3505], ["Ge", 0.006, 0.7519, 0.351], ["Ge", 0.2457, 0.4998, 0.3494], ["Ge", 0.5064, 0.2507, 0.3515], ["Ge", 0.7411, 0.9934, 0.352], ["Ge", 0.5064, 0.7547, 0.3518], ["Ge", 0.7448, 0.4961, 0.3517], ["Ge", 0.125, 0.125, 0.3073], ["Ge", 0.375, 0.375, 0.3073], ["Ge", 0.125, 0.625, 0.3073], ["Ge", 0.375, 0.875, 0.3073], ["Ge", 0.625, 0.125, 0.3073], ["Ge", 0.875, 0.375, 0.3073], ["Ge", 0.625, 0.625, 0.3073], ["Ge", 0.875, 0.875, 0.3073], ["Ge", 0.0041, 0.9959, 0.2651], ["Ge", 0.2459, 0.2541, 0.2651], ["Ge", 0.0041, 0.4959, 0.2651], ["Ge", 0.2459, 0.7541, 0.2651], ["Ge", 0.5041, 0.9959, 0.2651], ["Ge", 0.7459, 0.2541, 0.2651], ["Ge", 0.5041, 0.4959, 0.2651], ["Ge", 0.7459, 0.7541, 0.2651], ["Ge", 0.125, 0.375, 0.2199], ["Sn", 0.375, 0.125, 0.2199], ["Ge", 0.125, 0.875, 0.2199], ["Sn", 0.375, 0.625, 0.2199], ["Ge", 0.625, 0.375, 0.2199], ["Sn", 0.875, 0.125, 0.2199], ["Ge", 0.625, 0.875, 0.2199], ["Sn", 0.875, 0.625, 0.2199], ["Ge", 0.0041, 0.2541, 0.1748], ["Ge", 0.2459, 0.9959, 0.1748], ["Ge", 0.0041, 0.7541, 0.1748], ["Ge", 0.2459, 0.4959, 0.1748], ["Ge", 0.5041, 0.2541, 0.1748], ["Ge", 0.7459, 0.9959, 0.1748], ["Ge", 0.5041, 0.7541, 0.1748], ["Ge", 0.7459, 0.4959, 0.1748], ["Ge", 0.125, 0.125, 0.1325], ["Ge", 0.375, 0.375, 0.1325], ["Ge", 0.125, 0.625, 0.1325], ["Ge", 0.375, 0.875, 0.1325], ["Ge", 0.625, 0.125, 0.1325], ["Ge", 0.875, 0.375, 0.1325], ["Ge", 0.625, 0.625, 0.1325], ["Ge", 0.875, 0.875, 0.1325], ["Ge", 0.993, 0.009, 0.0906], ["Ge", 0.2509, 0.2491, 0.0893], ["Ge", 0.0135, 0.4891, 0.0895], ["Ge", 0.2403, 0.7615, 0.0886], ["Ge", 0.5026, 0.9958, 0.0883], ["Ge", 0.7433, 0.2553, 0.0887], ["Ge", 0.4974, 0.5013, 0.091], ["Ge", 0.75, 0.7487, 0.0907], ["Ge", 0.1457, 0.3779, 0.0424], ["Sn", 0.3666, 0.1154, 0.0396], ["Ge", 0.1136, 0.8922, 0.0471], ["Sn", 0.3723, 0.6319, 0.0433], ["Ge", 0.6138, 0.3763, 0.0474], ["Sn", 0.8625, 0.1248, 0.0383], ["Ge", 0.6308, 0.8732, 0.0466], ["Sn", 0.874, 0.6089, 0.0461], ["Ge", 0.0208, 0.2511, 0.0028], ["Ge", 0.2079, 0.0145, 0.9926], ["Ge", 0.9809, 0.7709, 0.01], ["Ge", 0.2934, 0.4801, 0.9918], ["Ge", 0.4888, 0.266, 0.0002], ["Ge", 0.7597, 0.9581, 0.9944], ["Ge", 0.529, 0.7411, 0.0007], ["Ge", 0.7166, 0.509, 0.002], ["O", 0.8926, 0.6912, 0.9026], ["O", 0.0405, 0.1548, 0.8905], ["Pr", 0.5248, 0.7641, 0.7217], ["O", 0.899, 0.803, 0.7841], ["Al", 0.0041, 0.6535, 0.5853], ["O", 0.3981, 0.9553, 0.69], ["O", 0.0545, 0.4942, 0.8693], ["Al", 0.3387, 0.278, 0.6062], ["O", 0.2185, 0.1955, 0.6895], ["O", 0.454, 0.2396, 0.6368], ["O", 0.8842, 0.8746, 0.4619], ["O", 0.2447, 0.9497, 0.9472], ["Al", 0.6648, 0.8519, 0.5885], ["O", 0.0938, 0.2842, 0.5555], ["O", 0.1409, 0.4097, 0.7265], ["Al", 0.124, 0.4759, 0.6251], ["Al", 0.7961, 0.0564, 0.6127], ["O", 0.2067, 0.2518, 0.4826], ["Pr", 0.3422, 0.8575, 0.8091], ["O", 0.1003, 0.5363, 0.5763], ["Pr", 0.4002, 0.556, 0.6424], ["Pr", 0.6549, 0.246, 0.8211], ["Pr", 0.7152, 0.6063, 0.6407], ["O", 0.3655, 0.358, 0.5627], ["O", 0.5475, 0.2051, 0.9567], ["Pr", 0.0341, 0.7533, 0.6716], ["Pr", 0.707, 0.915, 0.8092], ["O", 0.732, 0.7133, 0.4905], ["Pr", 0.6971, 0.7329, 0.9147], ["Pr", 0.2361, 0.6063, 0.7342], ["O", 0.8414, 0.9992, 0.6589], ["Al", 0.2926, 0.8504, 0.6719], ["Pr", 0.0547, 0.4121, 0.796], ["O", 0.6463, 0.0843, 0.6149], ["O", 0.1609, 0.5842, 0.6597], ["O", 0.0049, 0.3823, 0.628], ["O", 0.6326, 0.6331, 0.9836], ["O", 0.1528, 0.5846, 0.7973], ["O", 0.4897, 0.2464, 0.7775], ["Pr", 0.1845, 0.1109, 0.5332], ["Pr", 0.1302, 0.9813, 0.8772], ["Pr", 0.5467, 0.4637, 0.5484], ["O", 0.8402, 0.7747, 0.6962], ["Al", 0.2467, 0.343, 0.6952], ["Pr", 0.1745, 0.0281, 0.7261], ["Al", 0.7536, 0.8874, 0.6782], ["O", 0.749, 0.4384, 0.9579], ["O", 0.2057, 0.3206, 0.8251], ["O", 0.3693, 0.4317, 0.7042], ["O", 0.9084, 0.9881, 0.836], ["Al", 0.7781, 0.6484, 0.5362], ["O", 0.3684, 0.723, 0.8643], ["Pr", 0.0698, 0.1834, 0.6342], ["Pr", 0.0221, 0.6818, 0.8353], ["O", 0.968, 0.9329, 0.9196], ["Al", 0.9821, 0.9319, 0.7939], ["O", 0.9855, 0.0197, 0.7513], ["O", 0.0569, 0.0251, 0.5854], ["O", 0.0672, 0.5011, 0.4836], ["O", 0.4441, 0.4642, 0.8693], ["O", 0.2401, 0.3723, 0.6359], ["O", 0.7589, 0.2978, 0.8812], ["O", 0.7015, 0.1012, 0.779], ["O", 0.0671, 0.7887, 0.5979], ["Pr", 0.5712, 0.4061, 0.7261], ["Pr", 0.9692, 0.8933, 0.5404], ["O", 0.3934, 0.6144, 0.5713], ["O", 0.3435, 0.0053, 0.8638], ["O", 0.3154, 0.8655, 0.6157], ["O", 0.4114, 0.6784, 0.7719], ["O", 0.1979, 0.812, 0.7163], ["Pr", 0.5267, 0.6089, 0.8337], ["O", 0.9217, 0.6963, 0.5435], ["Pr", 0.3811, 0.7985, 0.5505], ["O", 0.7073, 0.979, 0.9456], ["O", 0.8777, 0.5309, 0.8234], ["O", 0.3171, 0.0491, 0.7733], ["Pr", 0.5159, 0.0754, 0.7398], ["O", 0.5026, 0.0434, 0.4907], ["Al", 0.9968, 0.7857, 0.923], ["O", 0.7698, 0.5019, 0.5484], ["O", 0.8834, 0.3672, 0.4608], ["O", 0.5196, 0.9034, 0.7808], ["Pr", 0.8202, 0.1238, 0.7217], ["Pr", 0.2461, 0.4468, 0.8802], ["Al", 0.1071, 0.2308, 0.9282], ["O", 0.2087, 0.9072, 0.5471], ["O", 0.1541, 0.9397, 0.6562], ["O", 0.5359, 0.916, 0.5709], ["O", 0.6733, 0.9378, 0.7183], ["O", 0.3593, 0.3971, 0.455], ["O", 0.3704, 0.7196, 0.6792], ["Pr", 0.5149, 0.0511, 0.9047], ["Pr", 0.6488, 0.2879, 0.6325], ["O", 0.5732, 0.4785, 0.6164], ["Pr", 0.9374, 0.4279, 0.6957], ["O", 0.669, 0.5536, 0.8887], ["O", 0.8517, 0.8343, 0.9876], ["O", 0.1206, 0.8897, 0.8117], ["O", 0.238, 0.2896, 0.9193], ["Al", 0.8683, 0.706, 0.7434], ["O", 0.5051, 0.2187, 0.8695], ["O", 0.7441, 0.1881, 0.4856], ["O", 0.1196, 0.7754, 0.8904], ["O", 0.7488, 0.4296, 0.6731], ["O", 0.6303, 0.7797, 0.8544], ["O", 0.6848, 0.7102, 0.5721], ["O", 0.9897, 0.6248, 0.7279], ["O", 0.9232, 0.6201, 0.6285], ["O", 0.6402, 0.4457, 0.7939], ["O", 0.8537, 0.1909, 0.5989], ["O", 0.417, 0.3922, 0.9786], ["Pr", 0.5769, 0.3782, 0.9111], ["O", 0.4937, 0.7965, 0.9528], ["O", 0.1178, 0.1396, 0.9773], ["O", 0.6349, 0.22, 0.7024], ["O", 0.5317, 0.5394, 0.4824], ["O", 0.6694, 0.0431, 0.8628], ["O", 0.2661, 0.5535, 0.9469], ["O", 0.565, 0.5914, 0.6898], ["O", 0.7852, 0.9481, 0.5727], ["Al", 0.166, 0.9125, 0.6013], ["Pr", 0.298, 0.7482, 0.9255], ["Pr", 0.8465, 0.0803, 0.8948], ["O", 0.6646, 0.8261, 0.6412], ["O", 0.8587, 0.3811, 0.7608], ["Pr", 0.9076, 0.3569, 0.5639], ["Al", 0.7818, 0.4977, 0.7844], ["Pr", 0.3482, 0.1904, 0.8231], ["O", 0.9985, 0.3125, 0.9545], ["Pr", 0.866, 0.4686, 0.8944], ["O", 0.7486, 0.6241, 0.7567], ["O", 0.3755, 0.858, 0.4667], ["O", 0.6219, 0.2815, 0.5598], ["O", 0.0624, 0.7347, 0.9676], ["Pr", 0.2105, 0.4283, 0.526], ["O", 0.046, 0.016, 0.4876], ["Pr", 0.6396, 0.1042, 0.5368], ["O", 0.9587, 0.2258, 0.6896], ["O", 0.2832, 0.1381, 0.5954], ["Pr", 0.4477, 0.0352, 0.627]]}, "definitions": "The barrier for holes is the channel's valence edge less the insulator's, and that for electrons is the insulator's conduction edge less the channel's. By our own rule, the glass's valence edge passes over one filled level for every 20 anions, which in oxides usually puts it 0.2 to 0.7 eV under the highest, and with nitrogen can put it further. Its conduction edge passes over up to as many empty levels that are spread over fewer than ten atoms.", "notes_on_the_results": {"caveats": ["The channel has next to no gap in this calculation, and any that the real one has would lower the barrier for electrons."]}, "run_times": ["r²SCAN and HSE06 on the channel's crystal in our DFT code (8 atoms): 55 s on 16 vCPUs (Intel Xeon).", "melt, quench and vibrations of the glass with PET-MAD, 6 runs (100 atoms): 1,704 to 2,248 s each on 4 vCPUs (AMD EPYC).", "r²SCAN relaxation of the glass in our DFT code, 6 runs (100 atoms): 174 to 504 s each on 16 vCPUs (AMD EPYC).", "levels of the glass in our DFT code, once with HSE06 and twice with dielectric-dependent PBE0, 6 runs (100 atoms): 369 to 970 s each on 16 vCPUs (AMD EPYC, Intel Xeon).", "melt and quench of the insulator on the channel with PET-MAD, 10 runs (229 atoms): 411 to 1,813 s each on 16 vCPUs (AMD EPYC, Intel Xeon).", "r²SCAN relaxation of the stack in our DFT code, 10 runs (229 atoms): 398 to 864 s each on 16 vCPUs (AMD EPYC, Intel Xeon)."]}